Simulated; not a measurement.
{"material": "amorphous SiO₂/largely crystalline HfO₂ with an oxide layer of 75% Zr and 25% B", "family": "dipole layers between amorphous silica and largely crystalline hafnia", "design": {"dopant": "B", "codopant": "Zr", "share": 75}, "added_cations_1e14_per_cm2": {"B": 1.81, "Zr": 5.44}, "method": "Learned potentials made this structure. NEP89 quenched the two films, and PET-MAD relaxed them, and then, with every mass set to 25 u, melted the middle of the stack at 5000 K, held it at 3200 K for 4.5 ps, cooled it to 1400 K in 9 ps and then to 100 K, and relaxed it. r²SCAN at 500 eV (PAW, Γ point, dipole correction) then relaxed it for up to 12 steps, towards 0.12 eV/Å. Atoms tagged 0 stayed where the potentials put them, and those tagged 2 moved as one body. The undoped stacks' and crystalline oxides' values were calculated beforehand in the DFT code, with the same PAW files. A threshold shift is the vacuum step of a blank, which is the same stack with a layer of HfO₂, less this stack's.", "check_against_measurements": "This method missed its check: for six elements, differences between mean shifts were 0.32 V off, where 0.25 was allowed and predicting no change gives 0.44. That supports a large change's direction, and not its size. The other quantities are unchecked. No measured shift was compared for B. No measured shift was compared for Zr.", "limits": "There is no silicon channel, gate metal or fixed charge, and the layer was put at the interface by hand. The potentials have no explicit long-range electrostatics. PET-MAD's energies favour large dipoles more than r²SCAN's do, so it probably exaggerates differences between layers. The slab's free faces can set its gap. The melt's height is fixed by an assumed volume for each oxide, which the added thickness mostly repeats.", "note": "This is one small glass. Its step scatters from glass to glass by 0.6 to 1.2 V, depending on the layer, so only the mean of many is a prediction. A state's shares are as the DFT code divides it among the atoms, and another division would give other shares.", "zero_of_the_shifts": "The blank only adds HfO₂ to HfO₂, which should shift nothing, yet its vacuum step lies 0.26 ± 0.05 V from that of the stack with no layer, for an unknown cause. So the zero of these shifts is unsure by about that much, and those from the blank were mostly more negative than the measured ones. This layer's mean shift is negative from the blank and positive from the stack with no layer, so the calculation doesn't show which way it moves a threshold.", "threshold_shift_of_all_cells_V": {"mean": -0.106, "standard_error": 0.074, "cells": 128, "mean_from_the_stack_with_no_layer": 0.158}, "r2SCAN": {"vacuum_step_hafnia_less_silica_eV": -1.79, "slab_gap_eV": 4.399, "highest_filled_state_shares": {"Si": 0.01, "O": 0.96, "Hf": 0.01, "B": 0.0, "Zr": 0.02}, "lowest_empty_state_shares": {"Si": 0.0, "O": 0.38, "Hf": 0.42, "B": 0.0, "Zr": 0.21}, "threshold_shift_V": 0.096, "largest_force_left_eV_per_angstrom": 0.117, "dopants": {"B": {"effective_coordination_number": 2.96, "oxygen_bond_angstrom": 1.373, "share_of_its_oxygens_on_Si": 1.0, "share_of_its_oxygens_on_Hf": 0.17}, "Zr": {"effective_coordination_number": 5.48, "oxygen_bond_angstrom": 2.094, "share_of_its_oxygens_on_Si": 0.41, "share_of_its_oxygens_on_Hf": 0.59}}, "Si_O_Si_bridges": 38, "oxygens_on_one_Si": 19, "O_O_bonds": 0}, "structure_from_the_learned_potentials": {"cell_angstrom": [10.5, 10.5, 29.0], "elements": "Si O O O O O Si O O O O O Si Si O Si O O O Si O O O Si O Si Si Si O O Si Si O Si Si Si O O O Si Si O Si O O Si O O O O O Si O Si O O O O Si O Si O Si O O O O O O O O O O O O O O O Hf Hf O O O O O Hf Hf Hf Hf O O O O O O O Hf O Hf Hf O Hf O Hf Hf O O O O O Hf O O O O O O Hf O O O Hf O O Hf Hf O Hf O O Hf O Hf Hf O Hf O O O O O O Hf Hf O B O O Zr Zr Zr O O Zr O O O Zr O O O B O Zr O O O", "tags": "11011111001111111000010010000111011000100000100000101010101000101110011111122212122121211121221121222221222111211212211212111112221221221112221111111111111111111111111", "positions_angstrom": [[0.354, 1.741, 11.726], [0.902, 8.537, 15.299], [5.498, 1.942, 7.775], [5.24, 8.364, 11.99], [10.05, 0.91, 12.857], [3.71, 7.47, 10.07], [2.464, 6.744, 9.384], [3.654, 6.625, 14.982], [8.62, 5.064, 6.676], [3.021, 6.167, 7.982], [4.31, 1.44, 12.393], [8.793, 4.667, 11.505], [4.719, 8.659, 10.49], [9.439, 4.014, 12.834], [2.207, 7.369, 12.663], [9.89, 8.55, 14.722], [6.8, 6.334, 11.543], [2.45, 4.68, 5.773], [6.457, 4.384, 8.004], [3.416, 8.642, 6.237], [3.221, 0.674, 7.415], [8.212, 5.875, 9.235], [1.993, 8.897, 7.032], [6.089, 3.212, 6.953], [7.008, 5.348, 16.293], [8.752, 9.887, 7.298], [2.376, 6.126, 6.467], [6.188, 8.374, 7.787], [5.011, 3.895, 5.95], [3.807, 1.874, 9.884], [2.335, 5.953, 12.042], [3.412, 0.954, 11.151], [9.232, 0.253, 5.998], [8.24, 6.018, 10.839], [0.461, 3.725, 16.343], [0.744, 7.982, 7.559], [3.233, 3.182, 7.768], [9.786, 8.64, 7.47], [1.131, 7.616, 9.091], [7.53, 5.58, 7.792], [8.826, 3.444, 6.577], [0.48, 1.343, 7.616], [0.002, 1.269, 6.056], [3.533, 9.895, 5.206], [2.014, 5.647, 10.51], [3.462, 3.5, 6.169], [7.404, 2.807, 6.105], [4.726, 8.61, 7.17], [8.807, 0.345, 8.617], [3.287, 2.171, 5.262], [1.408, 10.481, 18.027], [3.953, 1.818, 8.317], [1.852, 1.154, 11.503], [2.821, 0.724, 5.809], [2.872, 4.728, 12.821], [9.991, 2.781, 5.649], [9.882, 5.233, 13.869], [9.069, 2.975, 8.119], [6.477, 7.524, 12.628], [6.768, 6.92, 7.369], [9.789, 1.638, 8.676], [0.836, 6.633, 6.629], [3.896, 1.058, 13.927], [7.237, 9.408, 7.124], [3.812, 9.981, 10.59], [10.23, 1.792, 10.21], [0.306, 3.289, 12.293], [3.229, 7.18, 5.556], [1.272, 0.677, 5.295], [9.251, 7.249, 11.215], [8.444, 3.004, 13.594], [5.948, 8.646, 9.394], [0.944, 3.043, 17.751], [9.17, 5.286, 20.054], [9.159, 1.745, 20.119], [10.244, 5.261, 23.745], [2.186, 5.267, 23.784], [7.754, 3.519, 21.976], [5.326, 0.075, 19.747], [1.038, 0.011, 23.364], [1.14, 8.731, 19.825], [10.281, 3.51, 21.787], [2.188, 8.76, 23.784], [9.79, 4.977, 16.261], [4.988, 5.273, 23.726], [0.001, 10.464, 19.633], [3.619, 8.766, 22.249], [0.003, 3.505, 19.657], [5.18, 10.315, 16.548], [9.04, 10.476, 18.221], [4.99, 1.772, 23.727], [1.494, 7.092, 17.927], [10.28, 7.013, 21.788], [5.029, 7.018, 21.767], [0.061, 2.507, 15.393], [4.426, 4.865, 16.625], [8.872, 5.268, 22.272], [6.815, 6.636, 18.748], [8.871, 1.769, 22.271], [1.039, 7.013, 23.366], [7.757, 7.02, 21.976], [6.279, 0.021, 23.359], [4.988, 8.77, 23.723], [2.582, 8.78, 18.289], [1.04, 3.512, 23.366], [2.5, 0.013, 21.966], [5.028, 3.516, 21.771], [3.819, 8.734, 20.072], [1.208, 5.178, 19.482], [4.296, 5.315, 20.073], [6.281, 3.52, 23.359], [6.578, 3.812, 18.367], [6.426, 1.778, 19.908], [7.428, 5.27, 23.789], [3.882, 1.679, 20.12], [2.503, 3.516, 21.969], [10.244, 8.769, 23.743], [7.792, 8.717, 18.414], [3.573, 9.07, 16.254], [2.19, 1.762, 23.784], [9.189, 7.144, 18.054], [6.281, 7.02, 23.356], [6.408, 8.844, 19.9], [5.245, 0.657, 14.77], [5.172, 7.142, 19.706], [8.152, 5.312, 17.978], [6.6, 0.058, 18.062], [3.62, 1.765, 22.252], [7.431, 1.772, 23.794], [7.753, 0.022, 21.977], [5.046, 3.397, 19.623], [7.428, 8.772, 23.79], [3.619, 5.268, 22.251], [7.888, 1.744, 18.435], [2.5, 7.016, 21.964], [8.871, 8.771, 22.27], [9.107, 8.733, 20.113], [1.199, 1.75, 19.901], [3.945, 10.455, 18.256], [5.027, 0.019, 21.77], [10.248, 1.762, 23.74], [10.279, 0.009, 21.785], [0.058, 6.98, 19.562], [5.475, 6.722, 15.968], [10.08, 8.416, 13.096], [9.63, 5.796, 15.092], [7.7, 2.021, 16.302], [1.816, 4.625, 16.052], [2.748, 5.42, 17.881], [9.133, 1.388, 14.615], [3.481, 4.289, 14.703], [3.098, 2.289, 14.631], [3.303, 3.574, 18.593], [2.58, 1.672, 18.413], [4.062, 7.083, 17.99], [6.14, 7.075, 14.122], [9.259, 7.094, 15.232], [2.658, 8.386, 14.48], [7.789, 8.491, 12.636], [9.084, 9.878, 15.144], [9.063, 3.471, 18.225], [9.053, 8.078, 12.291], [4.865, 1.966, 17.156], [6.069, 3.329, 16.211], [6.29, 8.471, 16.745], [5.358, 3.818, 14.457], [3.022, 10.194, 13.783]]}, "structure_after_r2SCAN": {"cell_angstrom": [10.5, 10.5, 29.0], "elements": "Si O O O O O Si O O O O O Si Si O Si O O O Si O O O Si O Si Si Si O O Si Si O Si Si Si O O O Si Si O Si O O Si O O O O O Si O Si O O O O Si O Si O Si O O O O O O O O O O O O O O O Hf Hf O O O O O Hf Hf Hf Hf O O O O O O O Hf O Hf Hf O Hf O Hf Hf O O O O O Hf O O O O O O Hf O O O Hf O O Hf Hf O Hf O O Hf O Hf Hf O Hf O O O O O O Hf Hf O B O O Zr Zr Zr O O Zr O O O Zr O O O B O Zr O O O", "tags": "11011111001111111000010010000111011000100000100000101010101000101110011111122212122121211121221121222221222111211212211212111112221221221112221111111111111111111111111", "positions_angstrom": [[0.504, 1.592, 11.639], [1.407, 8.251, 15.126], [5.498, 1.942, 7.775], [5.414, 8.252, 11.979], [10.2, 0.672, 12.684], [3.748, 7.381, 10.116], [2.478, 6.71, 9.395], [4.11, 6.178, 14.823], [8.62, 5.064, 6.676], [3.021, 6.167, 7.982], [4.516, 1.292, 12.359], [8.841, 4.409, 11.461], [4.8, 8.547, 10.503], [9.584, 3.81, 12.774], [2.486, 6.978, 12.662], [10.362, 8.284, 14.63], [6.966, 6.22, 11.513], [2.45, 4.68, 5.773], [6.457, 4.384, 8.004], [3.416, 8.642, 6.237], [3.221, 0.674, 7.415], [8.281, 5.794, 9.211], [1.993, 8.897, 7.032], [6.089, 3.212, 6.953], [7.498, 5.011, 16.109], [8.752, 9.887, 7.298], [2.376, 6.126, 6.467], [6.188, 8.374, 7.787], [5.011, 3.895, 5.95], [3.887, 1.822, 9.889], [2.545, 5.602, 11.949], [3.564, 0.859, 11.137], [9.232, 0.253, 5.998], [8.38, 5.814, 10.813], [0.971, 3.391, 16.136], [0.744, 7.982, 7.559], [3.233, 3.182, 7.768], [9.786, 8.64, 7.47], [1.159, 7.604, 9.099], [7.53, 5.58, 7.792], [8.826, 3.444, 6.577], [0.48, 1.343, 7.616], [0.002, 1.269, 6.056], [3.533, 9.895, 5.206], [2.066, 5.507, 10.437], [3.462, 3.5, 6.169], [7.404, 2.807, 6.105], [4.726, 8.61, 7.17], [8.807, 0.345, 8.617], [3.287, 2.171, 5.262], [2.067, 10.073, 17.807], [3.953, 1.818, 8.317], [2.007, 1.026, 11.488], [2.821, 0.724, 5.809], [3.171, 4.347, 12.61], [9.991, 2.781, 5.649], [10.11, 5.053, 13.717], [9.069, 2.975, 8.119], [6.722, 7.455, 12.548], [6.768, 6.92, 7.369], [9.789, 1.638, 8.676], [0.836, 6.633, 6.629], [4.286, 0.774, 13.894], [7.237, 9.408, 7.124], [3.93, 9.886, 10.58], [10.343, 1.735, 10.164], [0.466, 3.119, 12.235], [3.229, 7.18, 5.556], [1.272, 0.677, 5.295], [9.48, 6.949, 11.214], [8.691, 2.794, 13.638], [6.002, 8.568, 9.398], [1.56, 2.689, 17.498], [9.795, 4.863, 19.834], [9.81, 1.357, 19.909], [10.925, 4.841, 23.529], [2.868, 4.847, 23.569], [8.436, 3.099, 21.761], [5.955, -0.329, 19.527], [1.72, -0.408, 23.149], [1.785, 8.336, 19.622], [10.962, 3.091, 21.572], [2.869, 8.34, 23.569], [10.297, 4.661, 16.085], [5.669, 4.853, 23.51], [0.668, 10.088, 19.412], [4.3, 8.346, 22.034], [0.642, 3.084, 19.427], [5.829, 9.902, 16.35], [9.667, 10.091, 18.047], [5.671, 1.352, 23.512], [2.101, 6.704, 17.726], [10.962, 6.593, 21.573], [5.71, 6.598, 21.552], [0.505, 2.206, 15.18], [4.942, 4.431, 16.442], [9.553, 4.849, 22.057], [7.446, 6.226, 18.59], [9.552, 1.349, 22.056], [1.72, 6.594, 23.151], [8.438, 6.601, 21.761], [6.96, -0.399, 23.144], [5.669, 8.35, 23.508], [3.203, 8.368, 18.112], [1.721, 3.092, 23.151], [3.182, -0.407, 21.751], [5.709, 3.096, 21.556], [4.463, 8.328, 19.859], [1.815, 4.786, 19.278], [4.96, 4.9, 19.885], [6.962, 3.1, 23.144], [7.181, 3.427, 18.159], [7.059, 1.38, 19.719], [8.109, 4.851, 23.573], [4.513, 1.243, 19.887], [3.184, 3.096, 21.754], [10.925, 8.349, 23.528], [8.429, 8.322, 18.23], [4.281, 8.578, 16.021], [2.871, 1.342, 23.568], [9.795, 6.739, 17.878], [6.962, 6.6, 23.141], [7.041, 8.447, 19.699], [5.707, 0.369, 14.619], [5.803, 6.728, 19.501], [8.736, 4.906, 17.775], [7.23, -0.318, 17.863], [4.301, 1.345, 22.037], [8.112, 1.352, 23.579], [8.434, -0.398, 21.762], [5.652, 2.984, 19.397], [8.109, 8.352, 23.574], [4.3, 4.848, 22.036], [8.492, 1.358, 18.258], [3.181, 6.596, 21.749], [9.552, 8.351, 22.055], [9.765, 8.321, 19.91], [1.847, 1.357, 19.629], [4.589, 10.005, 18.004], [5.708, -0.401, 21.555], [10.929, 1.343, 23.525], [10.96, -0.411, 21.57], [0.668, 6.585, 19.359], [5.925, 6.388, 15.87], [10.373, 8.171, 13.004], [10.044, 5.547, 14.979], [8.155, 1.627, 16.146], [2.291, 4.324, 15.815], [3.284, 4.994, 17.658], [9.497, 1.111, 14.523], [3.964, 3.993, 14.474], [3.547, 1.968, 14.724], [3.854, 3.197, 18.47], [3.262, 1.287, 18.11], [4.673, 6.643, 17.779], [6.471, 7.018, 14.06], [9.746, 6.851, 15.203], [3.168, 8.031, 14.337], [8.064, 8.383, 12.494], [9.57, 9.607, 15.095], [9.684, 3.06, 17.982], [9.314, 7.862, 12.221], [5.408, 1.619, 17.078], [6.558, 2.995, 16.0], [6.904, 8.074, 16.632], [5.822, 3.476, 14.237], [3.434, 9.902, 13.734]]}, "run_times": ["melt and quench of 2 cells with the learned potential PET-MAD, 64 runs (167 atoms): 2,121 to 6,222 s each on 4 vCPUs (AMD EPYC, Intel Xeon).", "r²SCAN relaxation, 128 runs (167 atoms): 126 to 1,137 s each on 16 vCPUs (AMD EPYC, Intel Xeon).", "HSE06 single point, 4 runs (167 atoms): 639 to 1,405 s each on 16 vCPUs (AMD EPYC, Intel Xeon)."]}